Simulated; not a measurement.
{"formula": "Pd3Au3In", "space_group": "R-3m", "property": "relaxed structure and formation energy", "method": {"name": "r²SCAN", "program": "dft", "known_error": "On alloys and other crystals with few anions or none in our tests, it missed measured formation enthalpies by 0.05 eV per atom and volumes by 1.5% on average. Its competing phases and elements may have used any of our builds. Put on one zero, their energies agreed within 0.13 meV per atom in nine of ten, but about one magnetic run in fifty ended in another state."}, "notes": ["A learned potential took the relaxation's first steps, and DFT finished it. No distortion of lower symmetry was looked for, except any that an order of spins or orbitals brings, so the crystal may be unstable against one.", "The values with spin–orbit coupling rest on a further run, with no atom moved. All the others leave it out.", "The hull is built from a list of measured and predicted phases of these elements, in the same method. Most of those were relaxed by a learned potential and then loosely by DFT, which in a few left the potential's cell as it was.", "In our tests the cohesive energies of 22 transition metals missed by 0.4 eV per atom on average, and a compound carries its elements' errors in proportion.", "The states at the Fermi level are averaged over about 0.1 eV.", "The formation energy is relative to fcc Pd (ferromagnetic in r²SCAN, unlike the real metal; the moments lower that metal by about 10 meV per Pd atom), fcc Au and tetragonal In.", "Our list of phases has no other structure of this formula, so none was compared."], "caution": "Some of these results are doubtful; see the notes after them.", "values": {"formation_energy_eV_per_atom": -0.226, "energy_above_hull_meV_per_atom": 95, "cohesive_energy_eV_per_atom": 3.79, "band_gap_eV": 0.0, "states_at_fermi_level_per_eV_per_atom": 0.27, "unenhanced_sommerfeld_coefficient_mJ_per_K2_per_mol_of_atoms": 0.64, "density_g_per_cm3": 13.37, "volume_Å3_per_atom": 18.18, "magnetic_order": "none", "formation_energy_with_spin_orbit_eV_per_atom": -0.221, "band_gap_with_spin_orbit_eV": 0.0, "states_at_fermi_level_with_spin_orbit_per_eV_per_atom": 0.28, "dimensions_of_bonding": 3, "is_polar": false, "nearest_neighbours_Å": {"Pd–Au": 2.74, "Pd–In": 2.74}, "neighbours": {"Pd": "6 Au (4 at 2.74 and 2 at 2.75 Å), 2 In at 2.74 Å and 4 Pd at 3.17 Å [distorted cuboctahedron]", "Au": "6 Pd (4 at 2.74 and 2 at 2.75 Å), 4 Au at 3.17 Å and 2 In at 3.17 Å", "In": "6 Pd at 2.74 Å and 6 Au at 3.17 Å"}, "lowest_mixture_of_other_formulas": [{"formula": "Pd2AuIn", "space_group": "P4/mmm", "share_of_atoms": 0.457, "formation_energy_eV_per_atom": -0.478, "structure_is_from": "OQMD"}, {"formula": "Pd3Au8", "space_group": "C2/m", "share_of_atoms": 0.314, "formation_energy_eV_per_atom": -0.099, "structure_is_from": "Alexandria"}, {"formula": "Pd4Au3In", "space_group": "I4/mmm", "share_of_atoms": 0.229, "formation_energy_eV_per_atom": -0.313, "structure_is_from": "Alexandria"}], "energy_above_that_mixture_meV_per_atom": 95}, "structure": {"cell": {"a": 8.956, "c": 5.497}, "sites": [["Pd", "9d", 0.5, 0, 0.5], ["Au", "9e", 0.5, 0, 0], ["In", "3a", 0, 0, 0]], "relaxed_in": "r²SCAN", "before_relaxation": {"source": "a calculated one from the Alexandria database", "space_group": "R-3m", "cell": {"a": 9.038, "c": 5.569}, "sites": [["Pd", "9d", 0.5, 0, 0.5], ["Au", "9e", 0.5, 0, 0], ["In", "3a", 0, 0, 0]]}}, "notes_on_the_results": {"notes": ["In a separate calculation of its elastic constants at 0 K, a strain lowered the structure's energy, so it came out mechanically unstable. These values are for it undistorted.", "No lower state came from starting with parallel spins.", "Its electrons could fill whole bands, but these overlap the next by at least 1.57 eV."]}, "run_times": {"relaxation_and_ground_state": ["The learned potential PET-MAD, first guess at the structure, which DFT may not use (7 atoms): 8 s on 4 vCPUs (AMD EPYC).", "r²SCAN single point, 5 runs (7 atoms): from 7 s (80 k-points, spin-polarised) to 15 s (9×9×9 k-mesh) on 4 vCPUs (AMD EPYC), summing to 56 s.", "r²SCAN relaxation (7 atoms, 7×7×7 k-mesh, 5 steps): 18 s on 4 vCPUs (AMD EPYC).", "r²SCAN relaxation (7 atoms, 9×9×9 k-mesh, 4 steps): 9 s on 16 vCPUs (AMD EPYC).", "r²SCAN single point with band energies (7 atoms, 7×7×7 k-mesh, bands at 189 k-points): 21 s on 4 vCPUs (AMD EPYC).", "r²SCAN single point with density of states (7 atoms, 175 k-points, 1,400-point k-mesh for the density of states): 15 s on 4 vCPUs (AMD EPYC).", "r²SCAN+SOC single point with density of states (7 atoms, 175 k-points, 1,400-point k-mesh for the density of states): 13 s on 16 vCPUs (AMD EPYC).", "Together these used 14 vCPU-minutes."]}}